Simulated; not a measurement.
{"formula": "Tl8USe6", "space_group": "R-3", "property": "orbital make-up of the electronic states", "method": {"name": "r²SCAN+rVV10, with Löwdin's projections of the states", "program": "our DFT code", "known_error": "In our tests on 61 crystals, our DFT code and VASP agreed within 0.05 eV on a centre and 1 point on a share nine times in ten, but another choice of orbitals often changes a share by 10 to 60% of itself, and typically moves a centre by 0.1 eV, or by 0.3 for an early metal's d and 0.7 for a metal's p."}, "notes": ["Our DFT code projects the states on free atoms' orbitals, made orthogonal by Löwdin's method, and our own script averages over energy, so counts and shares are approximate.", "A shell's centre is the mean energy of the middle 80% of its filled states, over all its element's atoms, and its marks are the means around their 10% and 90% points. Its count includes its share of the bonds, so a formally empty shell has one too.", "Energies are from the valence-band top, and states are counted down to −12 eV, or −17 for Tl 6s, Tl 6p, U 6d and Se 4p. A shell may have gaps between its marks, so its centre is a mean and needn't be a level. Weight in a distant band can pull a mark far out, and the centre too.", "In reality the 5f states of U are much changed by spin–orbit coupling and by correlation, which are left out, so their figures are only a rough guide.", "The shares of the highest filled and the lowest empty state are means over any states that are degenerate with them. Those within 0.3 eV can differ, since a flatter band nearby can outweigh that state.", "The rest of the states lies in shells that aren't named, such as most elements' outer s, or in no orbital, as between the atoms. Most metals' empty p shells aren't projected on, so their neighbours' counts and shares take in part of that weight.", "The d shell of U is wide enough to take in part of the neighbours' states, so its weight in the filled states can be too high.", "These states are calculated without spin–orbit coupling, which would split Se 4p and Tl 6p.", "The remaining notes are on the crystal's structure and ground state.", "A partly filled 5f shell has several states in r²SCAN, and a calculation can end in one that is up to 0.1 eV per atom above the lowest, with another gap and another ranking of the magnetic orders.", "The ground state's moments on uranium are the spins alone, without the orbital moments that spin–orbit coupling brings. The real moments on uranium, and their order, may be quite different, or they may vanish.", "r²SCAN puts the filled 5f levels of uranium too high and the empty ones too low, so the real gap may be much wider than r²SCAN's.", "With spin–orbit coupling a gap in r²SCAN+rVV10 is usually too narrow, so it needn't be nearer the real one than the gap without.", "r²SCAN+rVV10 can choose the wrong magnetic order, or give one to a crystal that really has none."], "caution": "The crystal's structure or ground state is in some doubt; see the notes after the results.", "values": {"filled_shells": {"Tl 6s": {"electrons_per_atom": 1.8, "centre_eV": -5.0, "lower_mark_eV": -6.7, "upper_mark_eV": -1.1}, "Tl 6p": {"electrons_per_atom": 1.1, "centre_eV": null, "lower_mark_eV": null, "upper_mark_eV": -1.2}, "U 6d": {"electrons_per_atom": 2.3, "centre_eV": null, "lower_mark_eV": null, "upper_mark_eV": -1.1}, "U 5f": {"electrons_per_atom": 2.9, "centre_eV": -0.62, "lower_mark_eV": -2.0, "upper_mark_eV": -0.1}, "Se 4p": {"electrons_per_atom": 4.4, "centre_eV": -2.4, "lower_mark_eV": -5.2, "upper_mark_eV": -1.1}}, "shares_within_0.3_eV_of_the_valence_band_top_percent": {"U 5f": 79, "Se 4p": 13, "Tl 6p": 5, "Tl 6s": 2, "the rest": 1}, "shares_within_0.3_eV_of_the_conduction_band_bottom_percent": {"U 5f": 68, "Tl 6p": 15, "Se 4p": 12, "Tl 6s": 2, "the rest": 3}, "shares_of_the_highest_filled_state_percent": {"U 5f": 62, "Se 4p": 28, "Tl 6s": 6, "Tl 6p": 2, "the rest": 1}, "shares_of_the_lowest_empty_state_percent": {"U 5f": 73, "Tl 6p": 15, "Se 4p": 8, "Tl 6s": 1, "the rest": 3}}, "structure": {"cell": {"a": 7.65, "c": 28.039}, "sites": [["Tl", "6c", 0, 0, 0.3311], ["Tl", "18f", 0.0104, 0.3503, 0.8797], ["U", "3a", 0, 0, 0], ["Se", "18f", 0.0128, 0.3038, 0.0618]], "relaxed_in": "r²SCAN+rVV10", "starting_structure": "a calculated one from the Alexandria database"}, "ground_state": {"method": "r²SCAN+rVV10", "program": "our DFT code", "energy_above_hull_meV_per_atom": 27, "magnetic_order": "antiferromagnetic"}, "notes_on_the_results": {"notes": ["Part of Tl 6p lies far down, among the s bands, which pull its lower mark down to −12.1 eV, and can pull its centre too, which comes out at −3.92 eV, so neither is given as a value.", "Part of U 6d lies far down, among the s bands, which pull its lower mark down to −12.8 eV, and can pull its centre too, which comes out at −4.10 eV, so neither is given as a value.", "The remaining notes are on the crystal's structure and ground state.", "The spins lie 7.7 Å or more apart and hardly couple, so they would be paramagnetic at all but the lowest temperatures.", "The ground state's band edges weren't searched for again with spin–orbit coupling, so its gap with that may be too wide."]}, "run_times": {"this_property": ["Our DFT code, r²SCAN+rVV10 single point with density of states (30 atoms, 36 k-points, 240-point k-mesh for the density of states, spin-polarised): 12 min on 16 vCPUs (Intel Xeon)."]}}